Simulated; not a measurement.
{"property": "adsorption energy", "adsorbate": "SiH2I2", "adsorbate_name": "diiodosilane", "adsorbate_formula": "H2I2Si", "surface": "bare Ru(0001)", "series": ["Adsorption of the disubstituted silanes, SiH2X2, on bare Ru(0001), changing the group X", "Adsorption of SiH2I2 on the close-packed faces of bare metals, changing the metal", "Adsorption of SiH2I2 on the metals, nitrides and oxides that meet in selective deposition, changing the surface", "Adsorption of SiH2I2 on Ru(0001), changing how the surface is ended"], "definition": "The energy of the slab with one adsorbate, less those of the relaxed clean slab and the free adsorbate, so that a negative one means binding. It has no zero-point, thermal or spin–orbit term.", "method": "Plane-wave PAW DFT, with a dipole correction and Gaussian smearing of 0.2 eV, extrapolated to none. r²SCAN+rVV10 relaxed the slabs at a cutoff of 570 eV with a shifted 2×2 mesh, and their energies are single points with a shifted 3×3 mesh. rev-vdW-DF2 and vdW-DF2 each relaxed the lowest structure and its references again, with no search of its own (so a looser form may be lower in it) and with the slab scaled to its own lattice, at 510 eV (570 for vdW-DF2). The free adsorbate is in a box, at Γ with 0.01 eV of smearing. The DFT code's cutoffs are the middle of a smooth edge, and its single points have its search for lower electronic states. The slab's runs have no spin.", "slab": "The slab was cut from the bulk crystal, with 4 atomic layers. The lowest 2 are held at the bulk's places. Its cell has 64 Ru, and one adsorbate on one side, which is 0.99 per nm².", "search": "The learned potential PET-MAD with D3 and another learned potential proposed poses from 208 starts and 48 further moves. DFT took a few steps in 20 trials, and went on to relax 9. The search was for the whole molecule, and didn't look for its reactions, whose products may lie much lower. Starts were put in contact, so a barrier may lie between the gas and a structure here.", "known_errors": "Against 21 measured energies of atoms, CH₃, CO and NO on late transition metals, most at a higher coverage than ours, r²SCAN+rVV10 failed our check. It missed them by 0.55 eV on average (23% of their mean), always binding too strongly, and changes between like cases by 0.14 eV (38%). The other methods' errors in the energies were 20% in rev-vdW-DF2, 8% in vdW-DF2 and 8% in RPBE. For CO and NO alone r²SCAN+rVV10's error was 51%, and it put CO on another site on 4 of 5 metals where it is measured on top. None of those adsorbates had Si. Against the RPA on its own structures, on Cu, Ru, Mo and TiN, r²SCAN+rVV10 bound molecules more strongly by 0.42 eV on average (44%, in 38 cases), and atoms and radicals by 0.45 eV (12%, in 17). rev-vdW-DF2 did so by 21% and 13%. In 70 random cases, two searches that were at least as thorough as this one differed by over 0.05 eV in five (by up to 1.2 eV, or about 50%), and in a sixth only one of them found a minimum with the molecule whole. So a lower structure is missed in a few per cent or more. In 25 cases, 1.3 to 2 times the area moved the energy by 0.02 eV on average (1%), and 0.19 at most. On ten metallic faces two more held layers moved CO's and O's energies by 0.06 eV on average (2%), and by 0.13 at most.", "outcome": "No start stayed whole when DFT relaxed it, even one that began with no bond to the surface, so there is no value for the whole adsorbate. The rest is for the lowest product of those starts or of the same at other sites, which needn't be the lowest that there is.", "energy_of_that_product_eV": {"r²SCAN+rVV10": -6.29, "rev-vdW-DF2": -5.82, "vdW-DF2": -3.84}, "agreement": "The 3 functionals agree on the sign. They span 2.45 eV, or 39% of r²SCAN+rVV10's value.", "in_r²SCAN+rVV10": {"geometry": {"about": "A bond here is a distance within 0.4 Å of the sum of two covalent radii, or 0.3 Å with H.", "binding": "It is split into Si (bonded to the surface's Ru), 2 × H (bonded to the surface's Ru) and 2 × I (bonded to the surface's Ru). Within the adsorbate 2 Si–H and 2 I–Si bonds opened.", "bonds_to_the_surface": {"adsorbate Si (which had bonds to 2 H and 2 I) to surface Ru": {"ang": [2.31, 2.31, 2.45], "bond_index_ICOBI": [0.73, 0.73, 0.53]}, "adsorbate I (which had bonds to 1 Si) to surface Ru": {"ang": [2.69, 2.7, 2.72, 2.72, 2.74, 2.75], "bond_index_ICOBI": [0.33, 0.33, 0.33, 0.33, 0.31, 0.28]}, "adsorbate H (which had bonds to 1 Si) to surface Ru": {"ang": [1.85, 1.85, 1.9, 1.9, 1.91, 1.92], "bond_index_ICOBI": [0.25, 0.24, 0.22, 0.22, 0.21, 0.21]}}, "height_of_its_lowest_Si_over_the_outermost_Ru_ang": 1.75, "largest_move_in_the_slab_but_for_H_ang": {"Ru": 0.12}, "shortest_distance_to_its_periodic_images_ang": 5.28}, "rVV10's_term_within_the_whole_eV": -0.86, "bader_charges_e": {"net_on_the_adsorbate's_atoms": -0.29, "at_its_closest_bonds_before_and_after": {"adsorbate Si (which had bonds to 2 H and 2 I)": [2.51, 0.62], "adsorbate I (which had bonds to 1 Si)": [-0.59, -0.17], "adsorbate H (which had bonds to 1 Si)": [-0.67, -0.27], "surface Ru": [-0.06, -0.23]}}, "dipole_of_the_free_adsorbate_debye": 0.78, "work_function_clean_and_covered_eV": [5.15, 4.52], "d_band_centre_of_the_clean_site_from_the_fermi_level_eV": {"Ru": -1.59}, "other_relaxed_structures": [{"binding": "It is split into Si (bonded to the surface's Ru), 2 × H (bonded to the surface's Ru) and 2 × I (bonded to the surface's Ru). Within the adsorbate 2 Si–H and 2 I–Si bonds opened.", "energy_from_the_same_zero_eV": -6.17}], "structure": {"about": "In Å, from the slab's nearest atom, with z along the outward normal.", "cell_ang": [[10.788, 0.0, 0.0], [-5.394, 9.343, 0.0], [0.0, 0.0, 27.0]], "adsorbate": ["Si -1.44 0.61 1.70", "H 1.30 -0.77 1.06", "H -4.18 -0.77 1.06", "I -1.44 4.14 2.18", "I -1.45 -3.89 2.18"], "nearest_atoms_of_the_slab": ["Ru 0.00 0.00 0.00", "Ru -2.88 -0.01 0.00", "Ru 1.29 -2.29 -0.08", "Ru -4.17 -2.30 -0.07", "Ru -5.50 0.04 -0.06", "Ru 2.63 0.04 -0.06", "Ru -1.44 2.42 0.05", "Ru -2.79 4.72 -0.08", "Ru -0.08 4.72 -0.07", "Ru -2.79 -4.65 -0.06", "Ru -0.09 -4.64 -0.06", "Ru -1.44 -2.32 -0.06", "Ru -6.83 -2.28 -0.08", "Ru -4.17 2.36 -0.07", "Ru 1.30 2.36 -0.07", "Ru -5.47 -1.53 -2.12", "Ru 2.61 -1.53 -2.12", "Ru -0.09 -1.52 -2.11", "Ru -2.78 -1.52 -2.11", "Ru 1.26 0.83 -2.12", "Ru -4.13 0.82 -2.12", "Ru -1.44 0.82 -2.11", "Ru -1.44 -7.01 -0.09"]}}, "as_the_other_functionals_relaxed_it": {"rev-vdW-DF2": {"lattice_longer_by_percent": 0.5, "bond_from_its_Si_to_Ru_ang": 2.33}, "vdW-DF2": {"lattice_longer_by_percent": 3.6, "bond_from_its_Si_to_Ru_ang": 2.36}}, "orbital_levels_from_the_vacuum_eV": {"about": "An empty level within 1.2 eV of the vacuum is left out.", "r²SCAN+rVV10": {"free_adsorbate": {"highest_filled": -6.93, "lowest_empty": -2.03}}}, "runs_below": "They are those on the slab with its adsorbate, and any that ran out of memory. The references' had like inputs, and are left out with their warnings. The first steps were stopped after six on purpose, which the DFT code can call a failure.", "run_times": ["relaxations with a learned potential, and not DFT (69 atoms): 22 s on one shared H100.", "search for poses with the learned potential PET-MAD-S 1.6.0 and D3 (69 atoms): 790 s on 16 vCPUs (AMD EPYC).", "r²SCAN+rVV10 first steps from several poses in the DFT code, 6 runs (69 atoms): 494 to 1,114 s each on 8 vCPUs (AMD EPYC, Intel Xeon).", "r²SCAN+rVV10 relaxation, 7 runs (69 atoms): 261 to 874 s each on 8 vCPUs (AMD EPYC, Intel Xeon).", "r²SCAN+rVV10 single point, 2 runs (69 atoms): 449 to 800 s each on 8 vCPUs (AMD EPYC, Intel Xeon).", "rev-vdW-DF2 relaxation (69 atoms): 147 s on 8 vCPUs (AMD EPYC).", "rev-vdW-DF2 single point (69 atoms): 122 s on 8 vCPUs (AMD EPYC).", "vdW-DF2 relaxation (69 atoms): 174 s on 8 vCPUs (AMD EPYC).", "vdW-DF2 single point (69 atoms): 125 s on 8 vCPUs (AMD EPYC)."]}